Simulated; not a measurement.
{"formula": "Na(C2H5O2N)(NO3)", "space_group": "Cc", "property": "piezoelectric response", "method": {"name": "r²SCAN, from the Berry phases and stresses of strained cells, the Born charges and the vibrations at Γ, at 0 K", "program": "dft", "known_error": "In our tests of r²SCAN on three crystals like wurtzite, d₃₃ was 2 to 20% from the measured one, and a soft crystal's coefficients, or those whose electrons' and atoms' parts largely cancel, can be much further off."}, "notes": ["The H nuclei's zero-point motion is left out, and can change the response greatly where a hydrogen bond is short or a group of atoms turns easily.", "The coefficients are the independent ones of one domain, in Voigt's notation, with x along a and y in the plane of a and b. e is for a held strain, and d for a free crystal. Both change sign in the inverted crystal.", "The remaining notes are on the crystal's structure and ground state.", "The gap in r²SCAN is typically 20 to 30% too narrow, by our tests."], "caution": "Some of these results are doubtful; see the notes after them.", "structure": {"cell": {"a": 14.257, "b": 5.23, "c": 9.041, "beta": 119.05}, "sites": [["Na", "4a", 0, 0.2454, 0], ["C", "4a", 0.2216, 0.3073, 0.7894], ["C", "4a", 0.2416, 0.4084, 0.2853], ["O", "4a", 0.0083, 0.0333, 0.277], ["O", "4a", 0.1835, 0.2959, 0.1479], ["O", "4a", 0.3158, 0.3088, 0.4169], ["O", "4a", 0.4831, 0.2378, 0.9551], ["O", "4a", 0.4901, 0.0542, 0.7456], ["N", "4a", 0.2855, 0.1978, 0.9607], ["N", "4a", 0.4938, 0.2529, 0.8253], ["H", "4a", 0.1369, 0.271, 0.7438], ["H", "4a", 0.2436, 0.2099, 0.7039], ["H", "4a", 0.2473, 0.2233, 0.0324], ["H", "4a", 0.2989, 0.0034, 0.9513], ["H", "4a", 0.3584, 0.2875, 1.0208]], "relaxed_in": "r²SCAN", "starting_structure": "a measured one from the Crystallography Open Database"}, "values": {"largest_longitudinal_e_C_per_m2": null, "largest_longitudinal_d_pC_per_N": null, "largest_shear_d_pC_per_N": null, "size_of_hydrostatic_d_pC_per_N": null, "largest_longitudinal_g_mV_m_per_N": null, "largest_thickness_coupling_k2_percent": null, "largest_shear_thickness_coupling_k2_percent": null, "largest_clamped_film_e31f_C_per_m2": null, "largest_harvesting_figure_GPa": null, "e_C_per_m2": null, "d_pC_per_N": null}, "ground_state": {"method": "r²SCAN", "program": "dft", "energy_above_hull_meV_per_atom": 343, "magnetic_order": "none"}, "notes_on_the_results": {"notes": ["The numbers that follow are only as calculated, and are too unsure to count as results. A small error in the forces would change the coefficients e by more than a quarter, mostly through the vibration at 67 cm⁻¹. That vibration's kinetic energy is 51% O, 16% C, 15% N and 11% Na.", "Piezoelectric stress coefficients, with x along a and y in the plane of a and b: e₁₁ = −0.01, e₁₂ = 0.19, e₁₃ = 0.08, e₁₅ = 0.04, e₂₄ = −0.14, e₂₆ = 0.08, e₃₁ = 0.32, e₃₂ = −0.28, e₃₃ = 0.12 and e₃₅ = −0.04 C/m².", "Elastic constants, with the atoms free and no field: C₁₁ = 29.2, C₁₂ = 20.5, C₁₃ = 17.0, C₂₂ = 60.3, C₂₃ = 16.0, C₃₃ = 27.2, C₄₄ = 9.1, C₅₅ = 6.9, C₆₆ = 8.3, C₁₅ = 2.1, C₂₅ = −2.9, C₃₅ = −0.9 and C₄₆ = 0.6 GPa.", "The longitudinal e is largest in size along (x, y, z) = (−0.23, 0.86, 0.46), at −0.23 C/m². Of that, +0.14 comes from the electrons with the atoms held, and −0.37 from the atoms' shifts.", "The coupling k² of a plate's longitudinal thickness vibration is too unsure to count as a result, since a strain or a vibration is so soft that a small error in its stiffness would change it by more than a quarter. A shear thickness vibration's k² is too unsure to count as a result, since a small error in the forces would change it by more than a quarter.", "A clamped film's transverse coefficient e₃₁,f is too unsure to count as a result, since a small error in the forces would change it by more than a quarter.", "The strain coefficients d are too unsure to count one by one, since together they would change by more than a quarter with C₁₁, C₂₂, … C₆₆ each 1 GPa stiffer and the vibrations stiffer by their likely error. Most of that change comes from the vibrations, the lowest of which is at 19 cm⁻¹. So stiffened, the largest longitudinal d would be 10.1 pC/N, a plate's largest voltage coefficient g would be 212 mV m/N and the largest shear coefficient would be 19.2 pC/N. The hydrostatic coefficient is too unsure to count as a result, since a small error in the forces would change it by more than a quarter.", "Those oversensitive figures came out as follows: the longitudinal k² 2.7%, the shear k² 8.5%, e₃₁,f 0.56 C/m², e₃₁,f²/ε 5.0 GPa, the largest longitudinal d 20.9 pC/N, a plate's largest g 364.5 mV m/N, the largest shear coefficient 38.1 pC/N and the hydrostatic coefficient 7.8 pC/N.", "The lowest vibration at Γ, at 19 cm⁻¹, is too near zero to tell whether the crystal would distort."]}, "run_times": {"this_property": ["r²SCAN DFPT Γ-point phonons, permittivity and Born charges with their ground state (30 atoms, 36 k-points, further k-points of its own for the field's response): 86 s on 16 vCPUs (AMD EPYC).", "r²SCAN single point with Berry-phase polarisation, 9 runs (30 atoms, 5×5×5 k-mesh): 9 to 22 s each on 16 vCPUs (AMD EPYC), summing to 2.1 min.", "Together these used 57 vCPU-minutes."]}}